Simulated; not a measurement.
{"formula": "Rb2KSn2Cl7", "space_group": "C2/m", "property": "refractive index and optical absorption", "method": {"name": "r²SCAN+rVV10 by independent particles, moved to HSE06's gap, without excitons, local fields, phonons or spin–orbit coupling", "program": "dft", "known_error": "In our tests on 54 crystals with direct gaps over 1.2 eV, it missed the refractive index measured below the gap by 3% on average, while Abbe numbers were about a quarter too high, and absorption near the edge was often only half the measured."}, "notes": ["The onsets share the error of HSE06's gap. In our tests on 31 oxides and halides of Zn, Cd, Ga, In, Ge, Sn or Sb, HSE06's gap was nearly always narrower than the measured one, by 0.55 eV on average.", "If this is a halide perovskite, its gap with the coupling is far too narrow: in our tests by 0.5 eV with germanium, and in static cubic cells by 1.1 to 2.1 with tin and 1.5 with lead.", "Coordinates of k are in the reciprocal axes of the conventional cell.", "The remaining notes are on the crystal's structure and ground state.", "The gap of a halide in r²SCAN+rVV10 is typically 25 to 35% too narrow, by our tests.", "With spin–orbit coupling a gap in r²SCAN+rVV10 is usually too narrow, so it needn't be nearer the real one than the gap without."], "caution": "Some of these results are doubtful; see the notes after them.", "structure": {"cell": {"a": 6.725, "b": 8.865, "c": 14.295, "beta": 107.44}, "sites": [["Rb", "4i", 0.1673, 0, 0.361], ["K", "2a", 0, 0, 0], ["Sn", "4i", 0.3945, 0, 0.7962], ["Cl", "2b", 0, 0.5, 0], ["Cl", "4i", 0.3158, 0, 0.5957], ["Cl", "8j", 0.1885, 0.3088, 0.8121]], "relaxed_in": "r²SCAN+rVV10", "starting_structure": "a calculated one from the Alexandria database"}, "values": {"refractive_index_at_long_wavelengths": 1.83, "electronic_permittivity": 3.35, "refractive_index_at_589_nm": 1.91, "refractive_index_at_589_nm_by_polarisation": {"along a": 1.85, "along b": 1.93, "perpendicular to the ab plane": 1.95}, "birefringence_at_long_wavelengths": 0.075, "birefringence_at_589_nm": 0.095, "abbe_number": 13, "onset_of_direct_absorption_at_1_per_μm_eV": 3.5, "onset_above_band_gap_eV": 0.06, "onset_of_direct_absorption_at_10_per_μm_eV": 3.67, "direct_absorption_at_589_nm_per_μm": 0, "efficiency_of_an_ideal_solar_cell_0.5_μm_thick_by_direct_absorption_percent": 1.2}, "ground_state": {"method": "r²SCAN+rVV10", "program": "dft", "energy_above_hull_meV_per_atom": 76, "magnetic_order": "none"}, "notes_on_the_results": {"notes": ["Every transition is moved up by 0.46 eV, which makes the least direct gap 3.49 eV, as in HSE06. The band gap in HSE06 is 3.44 eV, and without phonons nothing is absorbed between the two.", "The transition across r²SCAN+rVV10's least direct gap, at a point near k = (0, 0.76, 0), is weak: its Kane energy 2|p|²/m is 0.98 eV, as a mean over polarisations. The first transition at that point whose mean Kane energy is 1 eV or more lies 0.14 eV higher.", "Some polarisation reaches 1 per μm at 3.49 eV, and at 3.77 eV all of them do, a spread of 0.28 eV. The first polarisation lies at 42° from a and the last at 19° from c, 85° apart.", "Up to 10 eV, the mean ε₂, smoothed by 0.1 eV, has peaks of 3.7 at 4.7 eV, 2.9 at 6.4 eV and 2.2 at 8.4 eV.", "Spin–orbit coupling, which is left out, narrows the least direct gap by 0.14 eV, and may move the onsets by as much.", "The remaining notes are on the crystal's structure and ground state.", "The crystal's relaxation moved far from the starting structure."]}, "run_times": {"this_property": ["HSE06 single point with band energies (12 atoms, 30 k-points, bands at 5 k-points): 19 s on 16 vCPUs (Intel Xeon).", "r²SCAN+rVV10 single point with independent-particle optics (12 atoms, 48 k-points, 24-point k-mesh for the optics, 122 bands, k·p interpolation between the k-points): 68 s on 4 vCPUs (Intel Xeon).", "r²SCAN+rVV10 single point with independent-particle optics (12 atoms, 48 k-points, 1 k-point for the optics, 29 empty bands): 41 s on 4 vCPUs (Intel Xeon).", "Together these used 12 vCPU-minutes."]}}